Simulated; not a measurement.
{"formula": "FeTe2O5Br", "space_group": "P2_1/c", "property": "the elastic constants, and the bulk, shear and Young's moduli, in HSE06+D3", "method": {"name": "small strains in HSE06, starting from the crystal as relaxed in HSE06+D3", "program": "dft", "run_in": "HSE06+D3", "as_run": ["The DFT code strained the relaxed crystal in HSE06+D3. Its stresses aren't corrected for its coarse k-mesh, since we make no such correction for a magnetic insulator."], "by_quantity": ["bulk modulus: HSE06+D3, Hill's mean; near a switch in D3", "elastic constant C₁₁, elastic constant C₁₂, elastic constant C₁₃, elastic constant C₃₃, elastic constant C₄₄, elastic constant C₆₆, isotropic Poisson's ratio, isotropic shear modulus, isotropic Young's modulus: HSE06+D3; near a switch in D3"], "in_general": "The crystal is relaxed in HSE06, with D3 dispersion if its ground state is in HSE06+D3 or has layers, chains or molecules, and strained slightly along each independent direction, in its magnetic order. Each cell's atoms are relaxed on a coarse k-mesh, and r²SCAN's change of stress on a fine one corrects for that, except in magnetic, correlated or nearly gapless insulators. The moduli are Hill's means at 0 K. The DFT code relaxes the crystal and each strained cell's atoms, and gives the stresses. Our own scripts combine them and fit the constants."}, "notes": ["The DFT code strained the relaxed crystal in HSE06+D3. Its stresses aren't corrected for its coarse k-mesh, since we make no such correction for a magnetic insulator."], "caution": "Some of these results are doubtful; see the notes after them.", "values": {"bulk_modulus_in_HSE06+D3_in_GPa": "41 (near a switch in D3)", "shear_modulus_in_HSE06+D3_in_GPa": "20 (near a switch in D3)", "Young's_modulus_in_HSE06+D3_in_GPa": "51 (near a switch in D3)"}, "structure": {"cell": {"a": 13.281, "b": 6.558, "c": 14.172, "beta": 108.45}, "sites": [["Fe", "4e", 0.0633, 0.2057, 0.1452], ["Fe", "4e", 0.1181, 0.0015, 0.4756], ["Te", "4e", 0.1101, 0.6895, 0.2147], ["Te", "4e", 0.1976, 0.5174, 0.5218], ["Te", "4e", 0.2832, 0.2124, 0.3615], ["Te", "4e", 0.3641, 0.0318, 0.6418], ["Br", "4e", 0.3858, 0.6455, 0.7816], ["Br", "4e", 0.4347, 0.7237, 0.045], ["O", "4e", 0.0121, 0.2466, 0.2546], ["O", "4e", 0.0372, 0.5131, 0.1044], ["O", "4e", 0.0894, 0.7013, 0.4484], ["O", "4e", 0.1001, 0.5768, 0.6366], ["O", "4e", 0.1116, 0.2142, 0.0193], ["O", "4e", 0.189, 0.0165, 0.3789], ["O", "4e", 0.2129, 0.2285, 0.7264], ["O", "4e", 0.2124, 0.0514, 0.8939], ["O", "4e", 0.2292, 0.5904, 0.0935], ["O", "4e", 0.3356, 0.2352, 0.5472]], "relaxed_in": "HSE06+D3", "starting_structure": "a measured one from the Crystallography Open Database"}, "notes_on_the_results": {"notes": ["Elastic constants in GPa (atoms relaxed under strains of about 1%, x along a and y in the plane of a and b): C₁₁ = 70.8, C₁₂ = 22.1, C₁₃ = 20.8, C₂₂ = 119, C₂₃ = 23.3, C₃₃ = 60.9, C₄₄ = 31.9, C₅₅ = 12.8, C₆₆ = 12.8, C₁₅ = 9.1, C₂₅ = 0.3, C₃₅ = −9.3, C₄₆ = −5.5.", "A polycrystal, by Hill's mean: bulk modulus 41.1 GPa, shear modulus 19.7 GPa, Young's modulus 51.0 GPa, Poisson's ratio 0.29. The crystal is so anisotropic that the mean is only a rough guide, since Reuss's and Voigt's bounds put the shear modulus between 15.6 and 23.8 GPa."], "on_the_method": {"caveats": ["D3's coefficients change steeply with this crystal's size, which may have given it a false cell, energy, modulus or magnetic order."]}}, "run_times": {"this_calculation": ["HSE06+D3 relaxation in a fixed cell for the elastic constants, 9 runs (72 atoms, 2 k-points, spin-polarised): from 78 s (8 steps) to 2.1 min (9 steps) on 32 vCPUs, summing to 16 min."]}}